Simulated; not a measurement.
{"formula": "La4CuTe3", "space_group": "P2/c", "property": "plasma frequency and Fermi velocity", "method": {"name": "r²SCAN+rVV10", "program": "The DFT code and BoltzTraP2 26.3.1", "known_error": "In our tests on 28 metals, its plasma frequencies missed the measured ones by 13% in the median and were mostly too high, most of all in the magnets Fe and FeSn, at 1.7 and 2.6 times the measured."}, "notes": ["BoltzTraP2 interpolated the bands from 891 irreducible k-points. The sums over the Fermi surface are at 300 K, without spin–orbit coupling. The plasma frequency is Drude's, unscreened. All electrons are taken to have one mean free path λ, which isn't calculated. Correlations that make electrons heavier are left out.", "These are the figures of the magnetic order that is given, and can change much with that order."], "caution": "The crystal's structure or ground state is in some doubt; see the notes after the results.", "values": {"plasma_frequency_eV": 1.59, "rms_fermi_velocity_1e5_m_per_s": 2.17, "resistivity_times_mean_free_path_1e-16_ohm_m2": 45.4, "lowest_plasma_frequency_eV": 1.27, "highest_plasma_frequency_eV": 1.91, "resistivity_times_mean_free_path_along_best_axis_1e-16_ohm_m2": 33.7, "resistivity_times_mean_free_path_along_worst_axis_1e-16_ohm_m2": 66.3, "spin_polarisation_of_current_percent": -17}, "structure": {"cell": {"a": 7.876, "b": 9.048, "c": 7.724, "beta": 109.13}, "sites": [["La", "4g", 0.2261, 0.114, 0.0067], ["La", "4g", 0.2412, 0.3667, 0.4911], ["Cu", "2e", 0, 0.1287, 0.25], ["Te", "2e", 0, 0.6258, 0.25], ["Te", "2f", 0.5, 0.3762, 0.25], ["Te", "2f", 0.5, 0.8737, 0.25]], "relaxed_in": "r²SCAN+rVV10", "starting_structure": "a calculated one from the Alexandria database"}, "ground_state": {"method": "r²SCAN+rVV10", "program": "dft", "energy_above_hull_meV_per_atom": 52, "magnetic_order": "ferromagnetic", "kind_of_order_is_decided_in_this_method": false}, "notes_on_the_results": {"notes": ["The plasma frequency is 1.91 eV at 11° from [10−1], 1.52 at 13° from [101] and 1.27 along b, with a root mean square of 1.59.", "The resistivity times λ is 33.7 × 10⁻¹⁶ Ω m² at 20° from a, 46.9 at 20° from the normal to the ab plane and 66.3 along b, with a harmonic mean of 45.4.", "The mean plasma frequency is 1.02 eV for the majority spin and 1.22 eV for the minority spin, which add in squares. In these sums the two spins have 0.28 and 0.38 states per eV and atom, with root-mean-square velocities of 2.14 and 2.20 × 10⁵ m/s. With one relaxation time, the current's spin polarisation is 17%, in favour of the minority spin.", "The remaining notes are on the crystal's structure and ground state.", "The magnetic order is undecided, since the lowest states are too close to rank with confidence. DFT often gives a metal weak moments that the real one lacks, so this one's may not be real."]}, "run_times": {"this_property": ["r²SCAN+rVV10 single point with band energies, 8 runs (16 atoms, 192 k-points, spin-polarised): from 2.1 min (bands at 50 k-points) to 9.4 min (bands at 320 k-points) on 16 vCPUs (Intel Xeon), summing to 51 min.", "BoltzTraP2, band interpolation and Boltzmann transport, 4 runs (16 atoms, 17 bands): from 3 s (50 irreducible k-points) to 5 s (891 irreducible k-points) on 4 vCPUs (AMD EPYC), summing to 14 s.", "Together these used 14 vCPU-hours."]}}